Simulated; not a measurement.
{"formula": "K2HgSnTe2Se2", "space_group": "Fmm2", "property": "Bader charges", "method": {"name": "r²SCAN+rVV10, with Bader's analysis of the density", "program": "our DFT code", "known_error": "In our tests on over 100 crystals, our DFT code's and VASP's mean charges of an element differed by 0.01 e in the median, and by about 0.3 e at most, in perchlorates, where our DFT code's match a calculation with all the electrons."}, "notes": ["A Bader charge is not an oxidation state: in a salt it's usually smaller, and in an alloy it also counts how the atoms share the space.", "Our own script averages the atoms' charges, and gives any maximum of the density on a bond between two like atoms of a non-metal or metalloid to those atoms.", "The values leave out spin–orbit coupling.", "The remaining notes are on the crystal's structure and ground state.", "Without spin–orbit coupling, a narrow gap in r²SCAN+rVV10 of a compound of Sb, Te, Hg or Tl can be too wide as well as too narrow."], "values": {"mean_charges_e": {"K": 0.8, "Hg": 0.29, "Sn": 1.04, "Te": -0.64, "Se": -0.83}, "mean_basin_volumes_Å3": {"K": 21.3, "Hg": 26.4, "Sn": 22.0, "Te": 42.0, "Se": 37.3}}, "structure": {"cell": {"a": 11.694, "b": 11.849, "c": 7.205}, "sites": [["K", "8b", 0.25, 0.25, 0], ["Hg", "4a", 0, 0, 0.0083], ["Sn", "4a", 0, 0, 0.4905], ["Te", "8d", 0.1806, 0, 0.7409], ["Se", "8c", 0, 0.1694, 0.2712]], "relaxed_in": "r²SCAN+rVV10", "starting_structure": "a calculated one from the Open Quantum Materials Database"}, "ground_state": {"method": "r²SCAN+rVV10", "program": "our DFT code", "energy_above_hull_meV_per_atom": 14, "magnetic_order": "none"}, "run_times": {"this_property": ["Our DFT code, r²SCAN+rVV10 single point with Bader charges (8 atoms, 192 k-points): 64 s on 4 vCPUs (Intel Xeon)."]}}